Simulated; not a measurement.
{"formula": "Ba2Tb2Co4O11", "space_group": "P2", "property": "electric field gradients and quadrupole couplings", "method": {"name": "r²SCAN+U (U = 2.3 eV on Co)", "program": "our DFT code", "known_error": "In our tests on 74 crystals, none a known magnet or with a U, 83 quadrupole couplings lay typically 10% from the measured ones, but small ones can be far off, and in four salts with nearly degenerate d orbitals Fe's Mössbauer splittings were mostly 1.6 to 3 times too large."}, "notes": ["The gradients are for atoms at rest. Vzz is the tensor's principal value of largest size. A coupling is the size of eQVzz/h, for the isotope's tabulated quadrupole moment Q (Stone, IAEA, INDC(NDS)-0833, 2021). A site's number counts its element's sites in the structure's order.", "The gradients are those of the magnetic state, whose order, uneven filling of the orbitals or slight distortion can give a site a gradient or an asymmetry that the structure's symmetry forbids. Where it makes a site's atoms differ, the largest is given. An NQR line leaves out the hyperfine field of that order, which would split it.", "In our tests on five metals of lanthanides with 4f in the core, each relaxed in both codes, our DFT code's and VASP's gradients at atoms other than the lanthanide and Pt differed by up to a quarter, and small ones and their asymmetries by more.", "Any hyperfine field from the 4f moments of Tb is left out.", "The remaining notes are on the crystal's structure and ground state.", "Tb is calculated as trivalent, with its 4f electrons held in the core, so their moment and levels are left out. Its PAW file is pslibrary's, regenerated with an added f projector that was set by agreement with VASP.", "r²SCAN+U can choose the wrong magnetic order, or give one to a crystal that really has none.", "With a U, an order of the d orbitals can distort a crystal far more than it really does."], "caution": "Some of these results are doubtful; see the notes after them.", "values": {"sites": {"Ba1": {"Vzz_1e21_V_per_m2": 7.02, "asymmetry": 0.76, "isotope": "137Ba", "quadrupole_coupling_size_MHz": 40.1, "highest_NQR_line_MHz": 21.9}, "Ba2": {"Vzz_1e21_V_per_m2": 6.52, "asymmetry": 0.82, "isotope": "137Ba", "quadrupole_coupling_size_MHz": 37.2, "highest_NQR_line_MHz": 20.6}, "Tb1": {"Vzz_1e21_V_per_m2": null}, "Tb2": {"Vzz_1e21_V_per_m2": null}, "Co1": {"Vzz_1e21_V_per_m2": -11.5, "asymmetry": 0.45, "Vzz_axis": "at 85° to its shortest bond (to O)", "isotope": "59Co", "quadrupole_coupling_size_MHz": 117, "highest_NQR_line_MHz": 24.5}, "Co2": {"Vzz_1e21_V_per_m2": -10.6, "asymmetry": 0.69, "Vzz_axis": "at 81° to its shortest bond (to O)", "isotope": "59Co", "quadrupole_coupling_size_MHz": 108, "highest_NQR_line_MHz": 21.9}, "Co3": {"Vzz_1e21_V_per_m2": 13.9, "asymmetry": 0.33, "Vzz_axis": "at 28° to its shortest bond (to O)", "isotope": "59Co", "quadrupole_coupling_size_MHz": 141, "highest_NQR_line_MHz": 29.9}, "Co4": {"Vzz_1e21_V_per_m2": -8.85, "asymmetry": 0.87, "Vzz_axis": "at 64° to its shortest bond (to O)", "isotope": "59Co", "quadrupole_coupling_size_MHz": 89.9, "highest_NQR_line_MHz": 17.7}, "O1": {"Vzz_1e21_V_per_m2": 10.8, "asymmetry": 0.11, "isotope": "17O", "quadrupole_coupling_size_MHz": 6.66, "highest_NQR_line_MHz": 1.99}, "O2": {"Vzz_1e21_V_per_m2": 10.6, "asymmetry": 0.12, "isotope": "17O", "quadrupole_coupling_size_MHz": 6.58, "highest_NQR_line_MHz": 1.97}, "O3": {"Vzz_1e21_V_per_m2": 11.5, "asymmetry": 0.12, "isotope": "17O", "quadrupole_coupling_size_MHz": 7.11, "highest_NQR_line_MHz": 2.13}, "O4": {"Vzz_1e21_V_per_m2": 10.7, "asymmetry": 0.15, "isotope": "17O", "quadrupole_coupling_size_MHz": 6.62, "highest_NQR_line_MHz": 1.98}, "O5": {"Vzz_1e21_V_per_m2": 9.6, "asymmetry": 0.24, "isotope": "17O", "quadrupole_coupling_size_MHz": 5.94, "highest_NQR_line_MHz": 1.76}, "O6": {"Vzz_1e21_V_per_m2": 10.4, "asymmetry": 0.11, "isotope": "17O", "quadrupole_coupling_size_MHz": 6.43, "highest_NQR_line_MHz": 1.92}, "O7": {"Vzz_1e21_V_per_m2": 10.0, "asymmetry": 0.05, "isotope": "17O", "quadrupole_coupling_size_MHz": 6.2, "highest_NQR_line_MHz": 1.86}, "O8": {"Vzz_1e21_V_per_m2": 9.35, "asymmetry": 0.23, "isotope": "17O", "quadrupole_coupling_size_MHz": 5.79, "highest_NQR_line_MHz": 1.72}, "O9": {"Vzz_1e21_V_per_m2": 9.26, "asymmetry": 0.38, "isotope": "17O", "quadrupole_coupling_size_MHz": 5.73, "highest_NQR_line_MHz": 1.68}, "O10": {"Vzz_1e21_V_per_m2": 11.3, "asymmetry": 0.31, "isotope": "17O", "quadrupole_coupling_size_MHz": 7.02, "highest_NQR_line_MHz": 2.07}, "O11": {"Vzz_1e21_V_per_m2": 7.16, "asymmetry": 0.32, "isotope": "17O", "quadrupole_coupling_size_MHz": 4.43, "highest_NQR_line_MHz": 1.3}, "O12": {"Vzz_1e21_V_per_m2": 7.16, "asymmetry": 0.61, "isotope": "17O", "quadrupole_coupling_size_MHz": 4.43, "highest_NQR_line_MHz": 1.25}, "O13": {"Vzz_1e21_V_per_m2": 10.9, "asymmetry": 0.33, "isotope": "17O", "quadrupole_coupling_size_MHz": 6.74, "highest_NQR_line_MHz": 1.98}}}, "structure": {"cell": {"a": 7.566, "b": 3.828, "c": 15.737, "beta": 90.6}, "sites": [["Ba", "2e", 0.0029, 0, 0.373], ["Ba", "2e", 0.0049, 0.9975, 0.1256], ["Tb", "2e", 0.4929, 0.9995, 0.387], ["Tb", "2e", 0.4976, 0.9978, 0.8859], ["Co", "2e", 0.2522, 0.4996, 0.5011], ["Co", "2e", 0.253, 0.4967, 0.0002], ["Co", "2e", 0.2557, 0.4984, 0.7497], ["Co", "2e", 0.2699, 0.4938, 0.25], ["O", "1a", 0, 0.4995, 0], ["O", "1b", 0, 0.5022, 0.5], ["O", "1c", 0.5, 0.4938, 0], ["O", "1d", 0.5, 0.4992, 0.5], ["O", "2e", 0.0038, 0.5025, 0.7506], ["O", "2e", 0.2756, 0.9968, 0.9988], ["O", "2e", 0.2757, 0.9992, 0.5016], ["O", "2e", 0.292, 0.4945, 0.3689], ["O", "2e", 0.2973, 0.497, 0.8664], ["O", "2e", 0.3038, 0.9985, 0.7532], ["O", "2e", 0.3047, 0.4975, 0.1334], ["O", "2e", 0.3133, 0.4989, 0.6371], ["O", "2e", 0.3223, 0.9995, 0.2515]], "relaxed_in": "r²SCAN+U (U = 2.3 eV on Co)", "starting_structure": "a measured one from the Crystallography Open Database"}, "ground_state": {"method": "r²SCAN+U", "program": "our DFT code", "energy_above_hull_meV_per_atom": 63, "magnetic_order_without_4f_moments": "ferrimagnetic"}, "notes_on_the_results": {"notes": ["In 10²¹ V/m², Vzz comes out as +7.18 (asymmetry 0.51) at Tb1 and +5.46 (asymmetry 0.38) at Tb2. That isn't given as a value, since the 4f electrons are frozen as a round shell, which leaves out their own gradient.", "By Löwdin's projections, Co1's d orbitals hold 7.16 electrons, and dxy + dx²−y² − (dxz + dyz)/2 − dz² is −0.53, with z along the axis of Vzz; Co2's d orbitals hold 7.15 electrons, and dxy + dx²−y² − (dxz + dyz)/2 − dz² is −0.49, with z along the axis of Vzz; Co3's d orbitals hold 6.98 electrons, and dxy + dx²−y² − (dxz + dyz)/2 − dz² is +0.53, with z along the axis of Vzz. These counts move charge from anions to cations, so they compare only between sites with like neighbours, and to about 0.03 electron. A positive imbalance makes Vzz more positive, but uneven p orbitals, which aren't counted, often outweigh it.", "At Ba1, Ba2, O1, O2, O3, O4, O5, O6, O7, O8, O9, O10, O11, O12 and O13, a coarser mesh of k-points may change the gradient by up to a quarter, or by 0.04 × 10²¹ V/m² where it is small.", "Where the asymmetry is near 1, Vzz's sign and axis say little.", "The remaining notes are on the crystal's structure and ground state.", "The crystal's structure is within 0.1 Å of space group P2/m.", "The crystal's relaxation began in space group Pmmm with 19 atoms in the primitive cell, and didn't keep that symmetry.", "The electrons with a U may settle in several states, and this is the lowest that a search found in this cell.", "The crystal comes out as a metal with its U, which suits insulators: a U favours moments, and an order of charges or orbitals that would open a gap can be missed."]}, "run_times": {"this_property": ["Our DFT code, r²SCAN+U single point with electric field gradients, 2 runs (38 atoms, spin-polarised): 5.7 min (112 k-points) and 12 min (224 k-points) on 16 vCPUs (AMD EPYC).", "Our DFT code, r²SCAN+U single point (38 atoms, 200 k-points, spin-polarised): 12 min on 16 vCPUs (AMD EPYC).", "Together these used 8.1 vCPU-hours."]}}